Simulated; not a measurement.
{"formula": "Zr3Te", "space_group": "P2_1/m", "property": "optical response and colour of a metal", "method": {"name": "r²SCAN", "program": "our DFT code", "known_error": "In our tests on 21 metals, its reflectance near 633 nm missed the measured one by 4 percentage points in the median, but by 19 to 28 in copper, TiN and AuAl₂, and in an earlier test by 38 in VN."}, "notes": ["The spectrum is that of independent particles, without local fields or spin–orbit coupling. The free electrons' damping isn't calculated, but taken as 0.1 eV. The transitions between bands are smeared by 0.1 eV, and their lifetimes, which would smooth peaks and dips, are left out.", "A reflectance is a flat surface's at normal incidence, and the colour is that of its mirror reflection in daylight. They and ε are means over polarisations. The film is free-standing and has that mean ε, and the sunlight is AM1.5G. The sphere is far smaller than the wavelength, and a value for a range is a mean over photon energy.", "The lowest plasmon is taken as the first energy at which ε₁ rises through zero with an ε₂ under 2, or under 5 if that zero is sharp. The strongest peak of energy loss can lie far higher. Over 8 eV ε₁ often grazes zero, so the plasmon can be many eV wide, and another zero could have counted. Its energy hasn't been tested against measurement."], "caution": "The crystal's structure or ground state is in some doubt; see the notes after the results.", "values": {"unscreened_plasma_energy_of_free_electrons_eV": 2.53, "least_unscreened_plasma_energy_over_polarisations_eV": 1.83, "polarisation_of_plasmon_and_onset": "in the direction in which the crystal conducts best", "lowest_plasmon_eV": 17.42, "interband_onset_eV": null, "reflectance_percent": {"450 nm": 50, "550 nm": 51, "633 nm": 53, "650 nm": 53}, "permittivity_at_633_nm": {"ε1": 3.1, "ε2": 21}, "interband_ε2": {"0.5 eV": 62, "0.75 eV": 48, "1 eV": 34, "1.25 eV": 28, "1.5 eV": 24, "2 eV": 21, "3 eV": 14, "5 eV": 9.3}, "colour_CIELAB": {"L*": 77, "a*": 0, "b*": 2, "C*": 2}, "sunlight_absorbed_by_an_opaque_piece_percent": 45, "daylight_through_a_10_nm_film_percent": 23, "width_of_hyperbolic_range_eV": 0.0, "absorption_of_a_small_sphere_in_water_um2_per_um3": {"400 to 700 nm": 14, "700 to 1350 nm": 5.2}, "mean_interband_ε2_from_800_to_2500_nm": 37}, "structure": {"cell": {"a": 6.648, "b": 3.872, "c": 7.696, "beta": 108.59}, "sites": [["Zr", "2e", 0.0643, 0.25, 0.3732], ["Zr", "2e", 0.2986, 0.25, 0.8932], ["Zr", "2e", 0.5982, 0.25, 0.3825], ["Te", "2e", 0.7391, 0.25, 0.8227]], "relaxed_in": "r²SCAN", "starting_structure": "a calculated one from the Alexandria database"}, "ground_state": {"method": "r²SCAN", "program": "our DFT code", "energy_above_hull_meV_per_atom": 100, "magnetic_order": "none"}, "repeats": [{"of": "a metal's optical spectrum", "report": ["Where the record gives no value, any figure that this repeat has for it isn't a value either.", "Optical spectrum by independent particles, in VASP with r²SCAN, on the structure that r²SCAN relaxed in our DFT code, without local fields or spin–orbit coupling. It takes from our DFT code what the highest bands add to ε₁. The free electrons' damping isn't calculated, but taken as 0.1 eV. VASP smears the transitions by 0.25 eV, against 0.1 in our DFT code, so more of the lowest ones' absorption can show at 0.5 eV.", "The free electrons' plasma energy is 2.56 eV (2.8 along b, 2.7 at 6° from a and 2.1 nearly perpendicular to the ab plane). The plasmon is given for light polarised in the direction in which the crystal conducts best. That polarisation's ε₁ first rises through zero at 0.52 eV, but with an ε₂ of 71 that is too damped to count as a plasmon. The lowest zero that is sharp, or has little loss, is the plasmon at 17.42 eV.", "The transitions between bands give a mean ε₂ of 69 at 0.5 eV, 36 at 1 eV, 21 at 2 eV, 14 at 3 eV and 9.7 at 5 eV. For light polarised in the direction in which the crystal conducts best, their ε₂ is already over 1 at 0.3 eV, the lowest energy that is looked at, so no onset is given. A clear window, in which it stays under 1 just above the plasmon, is looked for only where the plasmon lies under 5 eV.", "At 633 nm (1.96 eV) the mean ε is 2.5 + 21i, which carries no surface plasmon at this wavelength, so that the quality −ε₁/ε₂ counts as 0, and a flat surface reflects 53%, as a mean over polarisations. With the polarisation, the reflectance runs from 52 to 55%, a contrast of 3 points.", "It reflects 50% at 450 nm, 52% at 550 nm and 53% at 650 nm. In daylight that is a lightness L* of 77, with a* = 0 (red is positive and green negative) and b* = 2 (yellow is positive and blue negative), for a chroma of 2.", "An opaque piece absorbs 44% of sunlight (AM1.5G), and a free film 10 nm thick, with its ε averaged over directions, would pass 23% of daylight.", "A sphere of it in water, far smaller than the wavelength, has a cross-section for absorption, in μm² for each μm³, of 14 from 400 to 700 nm and 5.1 from 700 to 1350 nm, as means over photon energy. It has no strong, clear peak between 0.5 and 5 eV, but rises to 54 by 5 eV. The sphere's plasmon needs ε₁ near −3.5 and a small ε₂.", "From 800 to 2500 nm the transitions between bands give a mean ε₂ of 39. Within that range their ε₂ is 69 at 0.5 eV, 48 at 0.75 eV, 36 at 1 eV, 29 at 1.25 eV and 25 at 1.5 eV.", "From 2.56 eV to 4.40 eV, ε₁ is negative for one polarisation and positive for another, and that is the widest of several such stretches. But to count as hyperbolic it has to be larger in size than ε₂ in both, and no such range is 0.05 eV wide. Within that stretch it comes nearest at 3.26 eV, where ε is −1.7 + 13i at 6° from a and 1.9 + 13i along b.", "These values are from the mean of the spectra on several k-meshes, whose plasma energies are 2.5, 2.6 and 2.6 eV."]}], "notes_on_the_results": {"notes": ["The free electrons' plasma energy is 2.53 eV (2.9 along b, 2.7 nearly perpendicular to the bc plane and 1.8 at 9° from c). The plasmon is given for light polarised in the direction in which the crystal conducts best. That polarisation's ε₁ first rises through zero at 0.55 eV, but with an ε₂ of 62 that is too damped to count as a plasmon. The lowest zero that is sharp, or has little loss, is the plasmon at 17.42 eV.", "For light polarised in the direction in which the crystal conducts best, the ε₂ of the transitions between bands is already over 1 at 0.3 eV, the lowest energy that is looked at, so no onset is given. A clear window, in which it stays under 1 just above the plasmon, is looked for only where the plasmon lies under 5 eV.", "The absorption of a small sphere of it in water has no strong, clear peak between 0.5 and 5 eV, but rises to 57 μm² per μm³ by 5 eV. The sphere's plasmon needs ε₁ near −3.5 and a small ε₂.", "From 2.68 eV to 4.48 eV, ε₁ is negative for one polarisation and positive for another, and that is the widest of several such stretches. But to count as hyperbolic it has to be larger in size than ε₂ in both, and no such range is 0.05 eV wide. Within that stretch it comes nearest at 3.24 eV, where ε is −1.9 + 13i nearly perpendicular to the bc plane and 2.0 + 13i along b.", "The remaining notes are on the crystal's structure and ground state.", "The crystal lies 100 meV per atom above another structure of this formula, one from the Materials Project in space group I-4."]}, "run_times": {"this_property": ["Our DFT code, r²SCAN single point with independent-particle optics (8 atoms, 320 k-points, 136 bands, k·p interpolation between the k-points): 3.1 min on 4 vCPUs (Intel Xeon)."]}}